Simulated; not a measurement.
{"material": "amorphous ScSmO₃ on GaN", "family": "amorphous insulators on GaN and silicon carbide", "design": {"channel": "GaN", "host": "Sc", "guest": "Sm", "share": 0.5, "nitrogen": 0}, "what": "one periodic stack of amorphous ScSmO₃ and GaN(0001), with two interfaces", "formula": "Ga120Sc21Sm21H18N120O72", "method": "Quenched from the melt with the learned potential PET-MAD, and partly relaxed in r²SCAN (our DFT code) with the channel's inner planes held. The barriers use this stack's line-up, HSE06 edges for the channel, and dielectric-dependent PBE0 edges for the vibrating glass. The channel is two mirrored halves, whose backs are capped with hydrogen and face each other across a gap.", "check_against_measurements": {"summary": "Barriers for holes were compared with 18 photoemission values from three groups, mostly of simple oxides on GaN. A change of insulator within one group's values was 0.63 eV off, against 1.03 eV for predicting no change, but among the metal oxides alone it was hardly better than predicting no change. Barriers for electrons failed the same check (1.6 eV off, no better than no change), and oxynitrides, the interface's own dipole and the other properties are unchecked.", "properties": {"barrier for holes": {"bar": "missed, with an error in a change of 0.63 eV, where 0.5 was allowed and predicting no change gives 1.03", "least_change_taken_as_resolved": "0.65 eV"}}, "failed": {"barrier for electrons": "an error in a change of 1.63 eV, against a bar of 0.50 and 1.60 for predicting no change"}}, "known_limit": "Against 12 measured cases on GaN and SiC, ten of this method's conduction edges were within about 0.8 eV, as often high as low. MgO's was about 3 eV too low, and that of an oxide of Al and Ti 1.5 eV too high. So a change in the barrier for electrons between insulators was no better than predicting none. Where our DFT code holds a lanthanide's 4f shell in the core, it uses pslibrary's PAW files with an added f projector. That projector was set by agreement with VASP, so a repeat in VASP isn't wholly independent.", "caveats": ["The learned potential treated Sm as Y. DFT has Sm with its 4f shell in the core, so the edges leave out any 4f levels.", "By our own rule, a cell is partly crystallised if its cations' strongest Bragg peak is over half a perfect crystal's. Glassy ones have 0.15 to 0.4 of it, and some lie between.", "The hybrid's gaps of these glasses can miss those of real films by about 2 eV either way. Silica's is 9.9 eV against a measured 8.9 (Afanas'ev and Stesmans, 2000), and MgO's barriers on GaN are 2.3 eV for holes and 0.1 for electrons, against a measured 1.2 and 2.8 (Supardan and colleagues, 2019)."], "quench_ps": 13.8, "partly_crystallised": false, "strongest_bragg_peak_of_the_cations": 0.3, "barriers_ev": {"electrons": 1.657, "holes": 0.77}, "r2scan_gap_at_one_k_point_ev": 1.9, "largest_force_left_ev_angstrom": 0.359, "structure_from_learned_potential": {"lattice_angstrom": [[9.567, 5.524, 0.0], [-9.567, 5.524, 0.0], [0.0, 0.0, 45.485]], "sites_fractional": [["Ga", 0.0069, 0.5045, 0.6158], ["Ga", 0.1572, 0.8308, 0.6166], ["Ga", 0.9957, 0.9946, 0.6179], ["Ga", 0.1636, 0.3317, 0.6164], ["Ga", 0.3358, 0.6794, 0.619], ["Ga", 0.3354, 0.1705, 0.6171], ["Ga", 0.4953, 0.513, 0.6175], ["Ga", 0.6698, 0.8432, 0.6182], ["Ga", 0.502, 0.0056, 0.6178], ["Ga", 0.6783, 0.3358, 0.6144], ["Ga", 0.8237, 0.66, 0.6167], ["Ga", 0.8383, 0.1711, 0.6158], ["N", 0.1704, 0.6731, 0.6025], ["N", 0.331, 0.0003, 0.6042], ["N", 0.1653, 0.1639, 0.6033], ["N", 0.3282, 0.5059, 0.6036], ["N", 0.502, 0.8394, 0.6033], ["N", 0.5059, 0.3431, 0.6049], ["N", 0.6638, 0.6732, 0.6031], ["N", 0.8363, 0.0034, 0.6028], ["N", 0.6674, 0.1656, 0.6017], ["N", 0.8395, 0.5042, 0.6016], ["N", 0.9919, 0.8287, 0.6024], ["N", 0.0017, 0.3356, 0.6014], ["Ga", 0.1678, 0.6675, 0.5598], ["Ga", 0.3332, 0.9997, 0.5604], ["Ga", 0.166, 0.1658, 0.5601], ["Ga", 0.3324, 0.5012, 0.5603], ["Ga", 0.5002, 0.8338, 0.5603], ["Ga", 0.5007, 0.3351, 0.5605], ["Ga", 0.6663, 0.6679, 0.5601], ["Ga", 0.8338, 0.0, 0.5599], ["Ga", 0.6666, 0.1657, 0.5592], ["Ga", 0.8348, 0.5012, 0.5592], ["Ga", 0.9989, 0.8328, 0.5598], ["Ga", 0.0002, 0.3335, 0.5592], ["N", 0.0, 0.5, 0.5457], ["N", 0.1667, 0.8333, 0.5457], ["N", 0.0, 0.0, 0.5457], ["N", 0.1667, 0.3333, 0.5457], ["N", 0.3333, 0.6667, 0.5457], ["N", 0.3333, 0.1667, 0.5457], ["N", 0.5, 0.5, 0.5457], ["N", 0.6667, 0.8333, 0.5457], ["N", 0.5, 0.0, 0.5457], ["N", 0.6667, 0.3333, 0.5457], ["N", 0.8333, 0.6667, 0.5457], ["N", 0.8333, 0.1667, 0.5457], ["Ga", 0.0, 0.5, 0.5026], ["Ga", 0.1667, 0.8333, 0.5026], ["Ga", 0.0, 0.0, 0.5026], ["Ga", 0.1667, 0.3333, 0.5026], ["Ga", 0.3333, 0.6667, 0.5026], ["Ga", 0.3333, 0.1667, 0.5026], ["Ga", 0.5, 0.5, 0.5026], ["Ga", 0.6667, 0.8333, 0.5026], ["Ga", 0.5, 0.0, 0.5026], ["Ga", 0.6667, 0.3333, 0.5026], ["Ga", 0.8333, 0.6667, 0.5026], ["Ga", 0.8333, 0.1667, 0.5026], ["N", 0.1667, 0.6667, 0.4886], ["N", 0.3333, 1.0, 0.4886], ["N", 0.1667, 0.1667, 0.4886], ["N", 0.3333, 0.5, 0.4886], ["N", 0.5, 0.8333, 0.4886], ["N", 0.5, 0.3333, 0.4886], ["N", 0.6667, 0.6667, 0.4886], ["N", 0.8333, 1.0, 0.4886], ["N", 0.6667, 0.1667, 0.4886], ["N", 0.8333, 0.5, 0.4886], ["N", 0.0, 0.8333, 0.4886], ["N", 1.0, 0.3333, 0.4886], ["Ga", 0.1667, 0.6667, 0.4456], ["Ga", 0.3333, 1.0, 0.4456], ["Ga", 0.1667, 0.1667, 0.4456], ["Ga", 0.3333, 0.5, 0.4456], ["Ga", 0.5, 0.8333, 0.4456], ["Ga", 0.5, 0.3333, 0.4456], ["Ga", 0.6667, 0.6667, 0.4456], ["Ga", 0.8333, 1.0, 0.4456], ["Ga", 0.6667, 0.1667, 0.4456], ["Ga", 0.8333, 0.5, 0.4456], ["Ga", 0.0, 0.8333, 0.4456], ["Ga", 1.0, 0.3333, 0.4456], ["N", 0.0, 0.5, 0.4315], ["N", 0.1667, 0.8333, 0.4315], ["N", 0.0, 0.0, 0.4315], ["N", 0.1667, 0.3333, 0.4315], ["N", 0.3333, 0.6667, 0.4315], ["N", 0.3333, 0.1667, 0.4315], ["N", 0.5, 0.5, 0.4315], ["N", 0.6667, 0.8333, 0.4315], ["N", 0.5, 0.0, 0.4315], ["N", 0.6667, 0.3333, 0.4315], ["N", 0.8333, 0.6667, 0.4315], ["N", 0.8333, 0.1667, 0.4315], ["Ga", 0.0, 0.5, 0.3885], ["Ga", 0.1667, 0.8333, 0.3885], ["Ga", 0.0, 0.0, 0.3885], ["Ga", 0.1667, 0.3333, 0.3885], ["Ga", 0.3333, 0.6667, 0.3885], ["Ga", 0.3333, 0.1667, 0.3885], ["Ga", 0.5, 0.5, 0.3885], ["Ga", 0.6667, 0.8333, 0.3885], ["Ga", 0.5, 0.0, 0.3885], ["Ga", 0.6667, 0.3333, 0.3885], ["Ga", 0.8333, 0.6667, 0.3885], ["Ga", 0.8333, 0.1667, 0.3885], ["N", 0.1667, 0.6667, 0.3744], ["N", 0.3333, 1.0, 0.3744], ["N", 0.1667, 0.1667, 0.3744], ["N", 0.3333, 0.5, 0.3744], ["N", 0.5, 0.8333, 0.3744], ["N", 0.5, 0.3333, 0.3744], ["N", 0.6667, 0.6667, 0.3744], ["N", 0.8333, 1.0, 0.3744], ["N", 0.6667, 0.1667, 0.3744], ["N", 0.8333, 0.5, 0.3744], ["N", 0.0, 0.8333, 0.3744], ["N", 1.0, 0.3333, 0.3744], ["H", 0.3333, 1.0, 0.352], ["H", 0.1667, 0.1667, 0.352], ["H", 0.3333, 0.5, 0.352], ["H", 0.5, 0.8333, 0.352], ["H", 0.6667, 0.6667, 0.352], ["H", 0.6667, 0.1667, 0.352], ["H", 0.8333, 0.5, 0.352], ["H", 0.0, 0.8333, 0.352], ["H", 1.0, 0.3333, 0.352], ["Ga", 0.0002, 0.4926, 0.9977], ["Ga", 0.1712, 0.8297, 0.9996], ["Ga", 0.0013, 0.9929, 0.0021], ["Ga", 0.1627, 0.3241, 0.9988], ["Ga", 0.3324, 0.656, 0.9995], ["Ga", 0.3372, 0.1636, 0.9982], ["Ga", 0.5064, 0.4969, 0.0003], ["Ga", 0.6662, 0.8282, 0.0097], ["Ga", 0.5003, 0.9974, 0.001], ["Ga", 0.6721, 0.3338, 0.001], ["Ga", 0.8413, 0.6643, 0.9984], ["Ga", 0.8304, 0.1571, 0.0], ["N", 0.1683, 0.6606, 0.0131], ["N", 0.3341, 0.9972, 0.0145], ["N", 0.169, 0.1624, 0.0137], ["N", 0.3347, 0.4913, 0.0134], ["N", 0.4977, 0.8272, 0.0146], ["N", 0.5017, 0.3294, 0.0141], ["N", 0.6724, 0.6634, 0.0144], ["N", 0.8346, 0.9943, 0.0159], ["N", 0.6677, 0.1638, 0.0143], ["N", 0.8385, 0.4987, 0.0143], ["N", 0.0035, 0.827, 0.0147], ["N", 0.998, 0.326, 0.0136], ["Ga", 0.1661, 0.6656, 0.0563], ["Ga", 0.3326, 0.9999, 0.057], ["Ga", 0.1681, 0.1671, 0.0567], ["Ga", 0.3331, 0.4984, 0.0566], ["Ga", 0.4972, 0.8326, 0.0582], ["Ga", 0.4997, 0.3318, 0.0569], ["Ga", 0.6678, 0.6637, 0.0581], ["Ga", 0.8357, 0.0019, 0.0587], ["Ga", 0.6671, 0.1668, 0.0571], ["Ga", 0.8348, 0.5, 0.0568], ["Ga", 0.0005, 0.8318, 0.0571], ["Ga", 0.0002, 0.3333, 0.0565], ["N", 0.0, 0.5, 0.0712], ["N", 0.1667, 0.8333, 0.0712], ["N", 0.0, 0.0, 0.0712], ["N", 0.1667, 0.3333, 0.0712], ["N", 0.3333, 0.6667, 0.0712], ["N", 0.3333, 0.1667, 0.0712], ["N", 0.5, 0.5, 0.0712], ["N", 0.6667, 0.8333, 0.0712], ["N", 0.5, 0.0, 0.0712], ["N", 0.6667, 0.3333, 0.0712], ["N", 0.8333, 0.6667, 0.0712], ["N", 0.8333, 0.1667, 0.0712], ["Ga", 0.0, 0.5, 0.1142], ["Ga", 0.1667, 0.8333, 0.1142], ["Ga", 0.0, 0.0, 0.1142], ["Ga", 0.1667, 0.3333, 0.1142], ["Ga", 0.3333, 0.6667, 0.1142], ["Ga", 0.3333, 0.1667, 0.1142], ["Ga", 0.5, 0.5, 0.1142], ["Ga", 0.6667, 0.8333, 0.1142], ["Ga", 0.5, 0.0, 0.1142], ["Ga", 0.6667, 0.3333, 0.1142], ["Ga", 0.8333, 0.6667, 0.1142], ["Ga", 0.8333, 0.1667, 0.1142], ["N", 0.1667, 0.6667, 0.1283], ["N", 0.3333, 1.0, 0.1283], ["N", 0.1667, 0.1667, 0.1283], ["N", 0.3333, 0.5, 0.1283], ["N", 0.5, 0.8333, 0.1283], ["N", 0.5, 0.3333, 0.1283], ["N", 0.6667, 0.6667, 0.1283], ["N", 0.8333, 1.0, 0.1283], ["N", 0.6667, 0.1667, 0.1283], ["N", 0.8333, 0.5, 0.1283], ["N", 0.0, 0.8333, 0.1283], ["N", 1.0, 0.3333, 0.1283], ["Ga", 0.1667, 0.6667, 0.1713], ["Ga", 0.3333, 1.0, 0.1713], ["Ga", 0.1667, 0.1667, 0.1713], ["Ga", 0.3333, 0.5, 0.1713], ["Ga", 0.5, 0.8333, 0.1713], ["Ga", 0.5, 0.3333, 0.1713], ["Ga", 0.6667, 0.6667, 0.1713], ["Ga", 0.8333, 1.0, 0.1713], ["Ga", 0.6667, 0.1667, 0.1713], ["Ga", 0.8333, 0.5, 0.1713], ["Ga", 0.0, 0.8333, 0.1713], ["Ga", 1.0, 0.3333, 0.1713], ["N", 0.0, 0.5, 0.1854], ["N", 0.1667, 0.8333, 0.1854], ["N", 0.0, 0.0, 0.1854], ["N", 0.1667, 0.3333, 0.1854], ["N", 0.3333, 0.6667, 0.1854], ["N", 0.3333, 0.1667, 0.1854], ["N", 0.5, 0.5, 0.1854], ["N", 0.6667, 0.8333, 0.1854], ["N", 0.5, 0.0, 0.1854], ["N", 0.6667, 0.3333, 0.1854], ["N", 0.8333, 0.6667, 0.1854], ["N", 0.8333, 0.1667, 0.1854], ["Ga", 0.0, 0.5, 0.2284], ["Ga", 0.1667, 0.8333, 0.2284], ["Ga", 0.0, 0.0, 0.2284], ["Ga", 0.1667, 0.3333, 0.2284], ["Ga", 0.3333, 0.6667, 0.2284], ["Ga", 0.3333, 0.1667, 0.2284], ["Ga", 0.5, 0.5, 0.2284], ["Ga", 0.6667, 0.8333, 0.2284], ["Ga", 0.5, 0.0, 0.2284], ["Ga", 0.6667, 0.3333, 0.2284], ["Ga", 0.8333, 0.6667, 0.2284], ["Ga", 0.8333, 0.1667, 0.2284], ["N", 0.1667, 0.6667, 0.2425], ["N", 0.3333, 1.0, 0.2425], ["N", 0.1667, 0.1667, 0.2425], ["N", 0.3333, 0.5, 0.2425], ["N", 0.5, 0.8333, 0.2425], ["N", 0.5, 0.3333, 0.2425], ["N", 0.6667, 0.6667, 0.2425], ["N", 0.8333, 1.0, 0.2425], ["N", 0.6667, 0.1667, 0.2425], ["N", 0.8333, 0.5, 0.2425], ["N", 0.0, 0.8333, 0.2425], ["N", 1.0, 0.3333, 0.2425], ["H", 0.3333, 1.0, 0.2649], ["H", 0.1667, 0.1667, 0.2649], ["H", 0.3333, 0.5, 0.2649], ["H", 0.5, 0.8333, 0.2649], ["H", 0.6667, 0.6667, 0.2649], ["H", 0.6667, 0.1667, 0.2649], ["H", 0.8333, 0.5, 0.2649], ["H", 0.0, 0.8333, 0.2649], ["H", 1.0, 0.3333, 0.2649], ["Sc", 0.1305, 0.7432, 0.8121], ["O", 0.4758, 0.4291, 0.763], ["O", 0.7434, 0.9604, 0.8577], ["O", 0.5096, 0.0205, 0.6592], ["O", 0.533, 0.3314, 0.9044], ["Sc", 0.7057, 0.217, 0.75], ["Sc", 0.2305, 0.9049, 0.8745], ["O", 0.1757, 0.8351, 0.9586], ["O", 0.295, 0.9173, 0.8313], ["O", 0.4501, 0.2548, 0.8244], ["O", 0.2228, 0.099, 0.7723], ["O", 0.0239, 0.7953, 0.7832], ["Sm", 0.9638, 0.2821, 0.9316], ["O", 0.6317, 0.6219, 0.8484], ["O", 0.4586, 0.7956, 0.8595], ["Sm", 0.3501, 0.4656, 0.9371], ["Sm", 0.8474, 0.3334, 0.8671], ["O", 0.7773, 0.8697, 0.782], ["O", 0.427, 0.6193, 0.7922], ["O", 0.251, 0.8045, 0.7262], ["O", 0.418, 0.0166, 0.8972], ["O", 0.0349, 0.4383, 0.7117], ["Sm", 0.9619, 0.9663, 0.872], ["Sm", 0.0646, 0.5937, 0.7466], ["O", 0.5838, 0.3639, 0.7154], ["Sc", 0.8698, 0.3558, 0.6782], ["O", 0.3501, 0.187, 0.6578], ["Sm", 0.7975, 0.0578, 0.8102], ["O", 0.7368, 0.1881, 0.9043], ["O", 0.2477, 0.0419, 0.7092], ["O", 0.1249, 0.8117, 0.6574], ["Sc", 0.6841, 0.4961, 0.9348], ["Sm", 0.502, 0.4831, 0.8113], ["Sc", 0.6788, 0.0407, 0.6795], ["O", 0.9517, 0.7076, 0.7203], ["Sc", 0.2371, 0.5879, 0.8767], ["O", 0.5959, 0.8733, 0.9133], ["Sm", 0.3842, 0.2227, 0.7404], ["O", 0.789, 0.4623, 0.8436], ["O", 0.9765, 0.0096, 0.8238], ["Sc", 0.1165, 0.4259, 0.8107], ["O", 0.6732, 0.8754, 0.6585], ["Sc", 0.4224, 0.8808, 0.7513], ["O", 0.7809, 0.7754, 0.8964], ["O", 0.7906, 0.6308, 0.6571], ["Sc", 0.8095, 0.4462, 0.7997], ["O", 0.8215, 0.4335, 0.7527], ["O", 0.3626, 0.6089, 0.7194], ["Sc", 0.3388, 0.4967, 0.754], ["Sc", 0.872, 0.7936, 0.8061], ["Sc", 0.4573, 0.2082, 0.8683], ["O", 0.032, 0.4986, 0.6554], ["Sc", 0.4072, 0.7614, 0.8155], ["O", 0.4869, 0.0903, 0.7562], ["Sm", 0.713, 0.5564, 0.7421], ["O", 0.7077, 0.3398, 0.6548], ["O", 0.0136, 0.543, 0.7957], ["O", 0.2117, 0.7282, 0.8993], ["O", 0.2742, 0.7589, 0.7815], ["O", 0.536, 0.5148, 0.9598], ["Sc", 0.7639, 0.9194, 0.7413], ["O", 0.2046, 0.6105, 0.835], ["Sc", 0.6059, 0.0048, 0.8771], ["Sm", 0.2098, 0.1458, 0.8179], ["Sm", 0.2103, 0.5031, 0.6811], ["O", 0.2387, 0.0947, 0.8662], ["Sm", 0.5526, 0.1705, 0.9329], ["O", 0.5981, 0.1481, 0.8508], ["Sm", 0.5436, 0.7098, 0.6891], ["O", 0.2328, 0.3038, 0.7204], ["O", 0.4831, 0.5274, 0.659], ["O", 0.9882, 0.967, 0.9624], ["Sm", 0.0196, 0.6535, 0.9293], ["O", 0.1347, 0.4186, 0.7662], ["O", 0.6763, 0.3477, 0.9606], ["O", 0.9655, 0.0216, 0.7244], ["O", 0.5846, 0.9116, 0.7194], ["O", 0.8257, 0.1249, 0.7623], ["O", 0.1555, 0.3203, 0.958], ["Sm", 0.3096, 0.901, 0.6829], ["O", 0.2554, 0.3587, 0.8197], ["Sm", 0.012, 0.2477, 0.7348], ["O", 0.1614, 0.3173, 0.6568], ["Sm", 0.0879, 0.9234, 0.7432], ["O", 0.3481, 0.6436, 0.9594], ["Sc", 0.8013, 0.6206, 0.8669], ["O", 0.8434, 0.1839, 0.6562], ["O", 0.8438, 0.6532, 0.9581], ["Sm", 0.3918, 0.8182, 0.931], ["O", 0.553, 0.9459, 0.7984], ["O", 0.818, 0.1135, 0.9611], ["O", 0.3964, 0.5797, 0.8969], ["O", 0.3456, 0.7079, 0.6603], ["O", 0.9623, 0.0921, 0.9091], ["Sc", 0.1551, 0.9974, 0.9408], ["Sc", 0.9442, 0.7765, 0.6781], ["O", 0.9899, 0.966, 0.6586], ["Sm", 0.8046, 0.9325, 0.9344], ["O", 0.9734, 0.7701, 0.8455], ["Sc", 0.5085, 0.1019, 0.8086], ["O", 0.4939, 0.9891, 0.9612], ["O", 0.8319, 0.5319, 0.903], ["O", 0.6981, 0.7285, 0.7213], ["O", 1.0, 0.4807, 0.9575], ["O", 0.0804, 0.8828, 0.9047], ["O", 0.3382, 0.1526, 0.9574], ["O", 0.7798, 0.2012, 0.7099], ["Sc", 0.5914, 0.7372, 0.8773], ["O", 0.0528, 0.4289, 0.8927], ["Sm", 0.5489, 0.3763, 0.6705], ["Sm", 0.1578, 0.1458, 0.6813], ["O", 0.9388, 0.2782, 0.8294], ["O", 0.6972, 0.2392, 0.795], ["O", 0.7345, 0.5816, 0.792]]}, "structure_after_r2scan": {"lattice_angstrom": [[9.567, 5.524, 0.0], [-9.567, 5.524, 0.0], [0.0, 0.0, 45.485]], "sites_fractional": [["Ga", 0.0051, 0.5051, 0.615], ["Ga", 0.1574, 0.8289, 0.6159], ["Ga", 0.9934, 0.9929, 0.6167], ["Ga", 0.166, 0.3372, 0.6159], ["Ga", 0.3362, 0.6784, 0.6176], ["Ga", 0.3273, 0.1646, 0.6174], ["Ga", 0.4967, 0.5123, 0.6171], ["Ga", 0.6697, 0.8455, 0.6172], ["Ga", 0.5018, 0.0059, 0.6169], ["Ga", 0.6752, 0.3362, 0.6141], ["Ga", 0.8246, 0.6614, 0.6165], ["Ga", 0.8394, 0.1736, 0.6162], ["N", 0.1698, 0.6719, 0.6017], ["N", 0.3298, 0.9995, 0.6036], ["N", 0.1625, 0.1651, 0.6033], ["N", 0.3313, 0.5071, 0.6026], ["N", 0.5021, 0.8408, 0.6024], ["N", 0.5002, 0.3383, 0.6053], ["N", 0.6644, 0.6742, 0.6029], ["N", 0.8362, 0.0059, 0.6022], ["N", 0.6687, 0.1675, 0.6016], ["N", 0.8369, 0.5039, 0.6012], ["N", 0.9926, 0.8286, 0.6018], ["N", 0.002, 0.3372, 0.6012], ["Ga", 0.1676, 0.6674, 0.5595], ["Ga", 0.333, 0.9996, 0.5602], ["Ga", 0.1657, 0.1661, 0.5602], ["Ga", 0.3329, 0.5014, 0.5599], ["Ga", 0.5002, 0.8341, 0.56], ["Ga", 0.4997, 0.3343, 0.5607], ["Ga", 0.6665, 0.6682, 0.56], ["Ga", 0.8337, 0.0007, 0.5598], ["Ga", 0.667, 0.166, 0.5593], ["Ga", 0.8346, 0.5012, 0.5591], ["Ga", 0.9989, 0.8326, 0.5595], ["Ga", 0.0001, 0.3335, 0.5592], ["N", 0.0, 0.5, 0.5457], ["N", 0.1667, 0.8333, 0.5457], ["N", 0.0, 0.0, 0.5457], ["N", 0.1667, 0.3333, 0.5457], ["N", 0.3333, 0.6667, 0.5457], ["N", 0.3333, 0.1667, 0.5457], ["N", 0.5, 0.5, 0.5457], ["N", 0.6667, 0.8333, 0.5457], ["N", 0.5, 0.0, 0.5457], ["N", 0.6667, 0.3333, 0.5457], ["N", 0.8333, 0.6667, 0.5457], ["N", 0.8333, 0.1667, 0.5457], ["Ga", 0.0, 0.5, 0.5026], ["Ga", 0.1667, 0.8333, 0.5026], ["Ga", 0.0, 0.0, 0.5026], ["Ga", 0.1667, 0.3333, 0.5026], ["Ga", 0.3333, 0.6667, 0.5026], ["Ga", 0.3333, 0.1667, 0.5026], ["Ga", 0.5, 0.5, 0.5026], ["Ga", 0.6667, 0.8333, 0.5026], ["Ga", 0.5, 0.0, 0.5026], ["Ga", 0.6667, 0.3333, 0.5026], ["Ga", 0.8333, 0.6667, 0.5026], ["Ga", 0.8333, 0.1667, 0.5026], ["N", 0.1667, 0.6667, 0.4886], ["N", 0.3333, 1.0, 0.4886], ["N", 0.1667, 0.1667, 0.4886], ["N", 0.3333, 0.5, 0.4886], ["N", 0.5, 0.8333, 0.4886], ["N", 0.5, 0.3333, 0.4886], ["N", 0.6667, 0.6667, 0.4886], ["N", 0.8333, 1.0, 0.4886], ["N", 0.6667, 0.1667, 0.4886], ["N", 0.8333, 0.5, 0.4886], ["N", 0.0, 0.8333, 0.4886], ["N", 1.0, 0.3333, 0.4886], ["Ga", 0.1667, 0.6667, 0.4456], ["Ga", 0.3333, 1.0, 0.4456], ["Ga", 0.1667, 0.1667, 0.4456], ["Ga", 0.3333, 0.5, 0.4456], ["Ga", 0.5, 0.8333, 0.4456], ["Ga", 0.5, 0.3333, 0.4456], ["Ga", 0.6667, 0.6667, 0.4456], ["Ga", 0.8333, 1.0, 0.4456], ["Ga", 0.6667, 0.1667, 0.4456], ["Ga", 0.8333, 0.5, 0.4456], ["Ga", 0.0, 0.8333, 0.4456], ["Ga", 1.0, 0.3333, 0.4456], ["N", 0.0, 0.5, 0.4315], ["N", 0.1667, 0.8333, 0.4315], ["N", 0.0, 0.0, 0.4315], ["N", 0.1667, 0.3333, 0.4315], ["N", 0.3333, 0.6667, 0.4315], ["N", 0.3333, 0.1667, 0.4315], ["N", 0.5, 0.5, 0.4315], ["N", 0.6667, 0.8333, 0.4315], ["N", 0.5, 0.0, 0.4315], ["N", 0.6667, 0.3333, 0.4315], ["N", 0.8333, 0.6667, 0.4315], ["N", 0.8333, 0.1667, 0.4315], ["Ga", 0.0, 0.5, 0.3885], ["Ga", 0.1667, 0.8333, 0.3885], ["Ga", 0.0, 0.0, 0.3885], ["Ga", 0.1667, 0.3333, 0.3885], ["Ga", 0.3333, 0.6667, 0.3885], ["Ga", 0.3333, 0.1667, 0.3885], ["Ga", 0.5, 0.5, 0.3885], ["Ga", 0.6667, 0.8333, 0.3885], ["Ga", 0.5, 0.0, 0.3885], ["Ga", 0.6667, 0.3333, 0.3885], ["Ga", 0.8333, 0.6667, 0.3885], ["Ga", 0.8333, 0.1667, 0.3885], ["N", 0.1667, 0.6667, 0.3744], ["N", 0.3333, 1.0, 0.3744], ["N", 0.1667, 0.1667, 0.3744], ["N", 0.3333, 0.5, 0.3744], ["N", 0.5, 0.8333, 0.3744], ["N", 0.5, 0.3333, 0.3744], ["N", 0.6667, 0.6667, 0.3744], ["N", 0.8333, 1.0, 0.3744], ["N", 0.6667, 0.1667, 0.3744], ["N", 0.8333, 0.5, 0.3744], ["N", 0.0, 0.8333, 0.3744], ["N", 1.0, 0.3333, 0.3744], ["H", 0.3333, 1.0, 0.352], ["H", 0.1667, 0.1667, 0.352], ["H", 0.3333, 0.5, 0.352], ["H", 0.5, 0.8333, 0.352], ["H", 0.6667, 0.6667, 0.352], ["H", 0.6667, 0.1667, 0.352], ["H", 0.8333, 0.5, 0.352], ["H", 0.0, 0.8333, 0.352], ["H", 1.0, 0.3333, 0.352], ["Ga", 0.0004, 0.4947, 0.9988], ["Ga", 0.1707, 0.8303, 0.9999], ["Ga", 0.0028, 0.9955, 0.0028], ["Ga", 0.1637, 0.3262, 0.9982], ["Ga", 0.3314, 0.6534, 0.9987], ["Ga", 0.3351, 0.1657, 0.9987], ["Ga", 0.504, 0.4993, 0.9999], ["Ga", 0.6649, 0.8294, 0.0104], ["Ga", 0.4995, 0.9991, 0.0018], ["Ga", 0.6724, 0.3386, 0.0007], ["Ga", 0.8411, 0.667, 0.9984], ["Ga", 0.8289, 0.1594, 0.0006], ["N", 0.1695, 0.6621, 0.0133], ["N", 0.3328, 0.9993, 0.0147], ["N", 0.1689, 0.1649, 0.0142], ["N", 0.3336, 0.4911, 0.014], ["N", 0.4961, 0.8275, 0.0147], ["N", 0.5012, 0.3319, 0.0139], ["N", 0.6717, 0.6646, 0.0145], ["N", 0.8344, 0.9958, 0.0159], ["N", 0.6668, 0.1675, 0.0145], ["N", 0.8386, 0.502, 0.0145], ["N", 0.0037, 0.8284, 0.015], ["N", 0.9984, 0.3269, 0.0137], ["Ga", 0.1665, 0.6659, 0.0563], ["Ga", 0.3321, 0.0003, 0.057], ["Ga", 0.1683, 0.1679, 0.0568], ["Ga", 0.3328, 0.4982, 0.0566], ["Ga", 0.4963, 0.8324, 0.0581], ["Ga", 0.4995, 0.3322, 0.0567], ["Ga", 0.6677, 0.6634, 0.058], ["Ga", 0.8359, 0.0022, 0.0587], ["Ga", 0.6669, 0.1676, 0.0571], ["Ga", 0.8347, 0.5005, 0.0568], ["Ga", 0.0005, 0.8318, 0.0572], ["Ga", 0.0007, 0.3334, 0.0564], ["N", 0.0, 0.5, 0.0712], ["N", 0.1667, 0.8333, 0.0712], ["N", 0.0, 0.0, 0.0712], ["N", 0.1667, 0.3333, 0.0712], ["N", 0.3333, 0.6667, 0.0712], ["N", 0.3333, 0.1667, 0.0712], ["N", 0.5, 0.5, 0.0712], ["N", 0.6667, 0.8333, 0.0712], ["N", 0.5, 0.0, 0.0712], ["N", 0.6667, 0.3333, 0.0712], ["N", 0.8333, 0.6667, 0.0712], ["N", 0.8333, 0.1667, 0.0712], ["Ga", 0.0, 0.5, 0.1142], ["Ga", 0.1667, 0.8333, 0.1142], ["Ga", 0.0, 0.0, 0.1142], ["Ga", 0.1667, 0.3333, 0.1142], ["Ga", 0.3333, 0.6667, 0.1142], ["Ga", 0.3333, 0.1667, 0.1142], ["Ga", 0.5, 0.5, 0.1142], ["Ga", 0.6667, 0.8333, 0.1142], ["Ga", 0.5, 0.0, 0.1142], ["Ga", 0.6667, 0.3333, 0.1142], ["Ga", 0.8333, 0.6667, 0.1142], ["Ga", 0.8333, 0.1667, 0.1142], ["N", 0.1667, 0.6667, 0.1283], ["N", 0.3333, 1.0, 0.1283], ["N", 0.1667, 0.1667, 0.1283], ["N", 0.3333, 0.5, 0.1283], ["N", 0.5, 0.8333, 0.1283], ["N", 0.5, 0.3333, 0.1283], ["N", 0.6667, 0.6667, 0.1283], ["N", 0.8333, 1.0, 0.1283], ["N", 0.6667, 0.1667, 0.1283], ["N", 0.8333, 0.5, 0.1283], ["N", 0.0, 0.8333, 0.1283], ["N", 1.0, 0.3333, 0.1283], ["Ga", 0.1667, 0.6667, 0.1713], ["Ga", 0.3333, 1.0, 0.1713], ["Ga", 0.1667, 0.1667, 0.1713], ["Ga", 0.3333, 0.5, 0.1713], ["Ga", 0.5, 0.8333, 0.1713], ["Ga", 0.5, 0.3333, 0.1713], ["Ga", 0.6667, 0.6667, 0.1713], ["Ga", 0.8333, 1.0, 0.1713], ["Ga", 0.6667, 0.1667, 0.1713], ["Ga", 0.8333, 0.5, 0.1713], ["Ga", 0.0, 0.8333, 0.1713], ["Ga", 1.0, 0.3333, 0.1713], ["N", 0.0, 0.5, 0.1854], ["N", 0.1667, 0.8333, 0.1854], ["N", 0.0, 0.0, 0.1854], ["N", 0.1667, 0.3333, 0.1854], ["N", 0.3333, 0.6667, 0.1854], ["N", 0.3333, 0.1667, 0.1854], ["N", 0.5, 0.5, 0.1854], ["N", 0.6667, 0.8333, 0.1854], ["N", 0.5, 0.0, 0.1854], ["N", 0.6667, 0.3333, 0.1854], ["N", 0.8333, 0.6667, 0.1854], ["N", 0.8333, 0.1667, 0.1854], ["Ga", 0.0, 0.5, 0.2284], ["Ga", 0.1667, 0.8333, 0.2284], ["Ga", 0.0, 0.0, 0.2284], ["Ga", 0.1667, 0.3333, 0.2284], ["Ga", 0.3333, 0.6667, 0.2284], ["Ga", 0.3333, 0.1667, 0.2284], ["Ga", 0.5, 0.5, 0.2284], ["Ga", 0.6667, 0.8333, 0.2284], ["Ga", 0.5, 0.0, 0.2284], ["Ga", 0.6667, 0.3333, 0.2284], ["Ga", 0.8333, 0.6667, 0.2284], ["Ga", 0.8333, 0.1667, 0.2284], ["N", 0.1667, 0.6667, 0.2425], ["N", 0.3333, 1.0, 0.2425], ["N", 0.1667, 0.1667, 0.2425], ["N", 0.3333, 0.5, 0.2425], ["N", 0.5, 0.8333, 0.2425], ["N", 0.5, 0.3333, 0.2425], ["N", 0.6667, 0.6667, 0.2425], ["N", 0.8333, 1.0, 0.2425], ["N", 0.6667, 0.1667, 0.2425], ["N", 0.8333, 0.5, 0.2425], ["N", 0.0, 0.8333, 0.2425], ["N", 1.0, 0.3333, 0.2425], ["H", 0.3333, 1.0, 0.2649], ["H", 0.1667, 0.1667, 0.2649], ["H", 0.3333, 0.5, 0.2649], ["H", 0.5, 0.8333, 0.2649], ["H", 0.6667, 0.6667, 0.2649], ["H", 0.6667, 0.1667, 0.2649], ["H", 0.8333, 0.5, 0.2649], ["H", 0.0, 0.8333, 0.2649], ["H", 1.0, 0.3333, 0.2649], ["Sc", 0.1124, 0.7489, 0.8138], ["O", 0.4569, 0.4334, 0.7635], ["O", 0.7289, 0.9624, 0.8602], ["O", 0.512, 0.0355, 0.6575], ["O", 0.5061, 0.3468, 0.9059], ["Sc", 0.6647, 0.2186, 0.7474], ["Sc", 0.2209, 0.9075, 0.8752], ["O", 0.1767, 0.8353, 0.9589], ["O", 0.2838, 0.928, 0.8317], ["O", 0.4263, 0.2554, 0.827], ["O", 0.1823, 0.1065, 0.7747], ["O", 0.0024, 0.7872, 0.784], ["Sm", 0.9602, 0.2838, 0.932], ["O", 0.663, 0.6771, 0.8425], ["O", 0.4423, 0.7926, 0.8598], ["Sm", 0.3526, 0.4275, 0.9314], ["Sm", 0.8292, 0.3444, 0.8681], ["O", 0.8108, 0.8904, 0.7767], ["O", 0.4239, 0.6342, 0.7919], ["O", 0.2357, 0.7965, 0.7206], ["O", 0.4062, 0.0282, 0.897], ["O", 0.0143, 0.4559, 0.7116], ["Sm", 0.9465, 0.9584, 0.8742], ["Sm", 0.0491, 0.6156, 0.7484], ["O", 0.5682, 0.3407, 0.7182], ["Sc", 0.8618, 0.3666, 0.6779], ["O", 0.321, 0.1595, 0.6588], ["Sm", 0.7825, 0.0578, 0.8112], ["O", 0.7233, 0.1893, 0.9043], ["O", 0.1996, 0.0402, 0.7116], ["O", 0.1263, 0.8141, 0.6562], ["Sc", 0.6856, 0.5152, 0.9349], ["Sm", 0.4949, 0.4931, 0.8127], ["Sc", 0.6763, 0.0507, 0.6788], ["O", 0.9333, 0.7155, 0.7205], ["Sc", 0.2386, 0.5962, 0.8755], ["O", 0.5895, 0.8762, 0.9128], ["Sm", 0.3529, 0.2157, 0.7429], ["O", 0.7402, 0.4561, 0.843], ["O", 0.9529, 0.0004, 0.8259], ["Sc", 0.0967, 0.4389, 0.8118], ["O", 0.6733, 0.888, 0.6567], ["Sc", 0.3929, 0.859, 0.7463], ["O", 0.757, 0.7525, 0.899], ["O", 0.7963, 0.6358, 0.6565], ["Sc", 0.7852, 0.4425, 0.7993], ["O", 0.8098, 0.4351, 0.7532], ["O", 0.3634, 0.6368, 0.7234], ["Sc", 0.3225, 0.5053, 0.7551], ["Sc", 0.8463, 0.7844, 0.8082], ["Sc", 0.4412, 0.2117, 0.8699], ["O", 0.0233, 0.5049, 0.6546], ["Sc", 0.3913, 0.7671, 0.8151], ["O", 0.4511, 0.0696, 0.7517], ["Sm", 0.695, 0.5582, 0.7416], ["O", 0.6985, 0.342, 0.6544], ["O", 0.991, 0.5472, 0.7993], ["O", 0.2112, 0.7363, 0.8977], ["O", 0.258, 0.7651, 0.7806], ["O", 0.5346, 0.5225, 0.9598], ["Sc", 0.7387, 0.9325, 0.7399], ["O", 0.1922, 0.6235, 0.8351], ["Sc", 0.592, 0.009, 0.8779], ["Sm", 0.1877, 0.1592, 0.8215], ["Sm", 0.2025, 0.52, 0.6834], ["O", 0.2211, 0.0975, 0.8693], ["Sm", 0.5469, 0.1763, 0.9346], ["O", 0.5827, 0.1527, 0.8514], ["Sm", 0.5386, 0.7156, 0.6868], ["O", 0.2125, 0.3251, 0.7214], ["O", 0.4885, 0.5247, 0.6582], ["O", 0.9941, 0.9749, 0.9632], ["Sm", 0.017, 0.6471, 0.9277], ["O", 0.1217, 0.4379, 0.7681], ["O", 0.6793, 0.3652, 0.9606], ["O", 0.9289, 0.045, 0.72], ["O", 0.5707, 0.9222, 0.7156], ["O", 0.7815, 0.1204, 0.7622], ["O", 0.1557, 0.3169, 0.9577], ["Sm", 0.3072, 0.9447, 0.6827], ["O", 0.2402, 0.3794, 0.8227], ["Sm", 0.979, 0.2663, 0.7372], ["O", 0.1719, 0.3391, 0.656], ["Sm", 0.025, 0.9297, 0.7469], ["O", 0.3451, 0.6316, 0.9593], ["Sc", 0.7885, 0.6228, 0.8669], ["O", 0.8501, 0.1947, 0.6566], ["O", 0.8428, 0.6671, 0.9579], ["Sm", 0.3825, 0.8093, 0.9328], ["O", 0.544, 0.9534, 0.8028], ["O", 0.804, 0.1129, 0.9619], ["O", 0.3946, 0.5749, 0.8943], ["O", 0.3504, 0.7085, 0.6577], ["O", 0.9474, 0.0858, 0.9113], ["Sc", 0.1527, 0.9936, 0.9413], ["Sc", 0.9482, 0.7785, 0.6773], ["O", 0.977, 0.9582, 0.6568], ["Sm", 0.7902, 0.92, 0.9382], ["O", 0.9674, 0.7629, 0.8463], ["Sc", 0.4817, 0.0954, 0.8109], ["O", 0.4894, 0.9911, 0.9623], ["O", 0.8184, 0.5227, 0.9016], ["O", 0.6887, 0.7431, 0.7222], ["O", 0.9961, 0.4813, 0.959], ["O", 0.0681, 0.8766, 0.9058], ["O", 0.3327, 0.1612, 0.9576], ["O", 0.7632, 0.2129, 0.709], ["Sc", 0.5852, 0.7466, 0.8771], ["O", 0.0482, 0.4441, 0.8928], ["Sm", 0.5233, 0.3526, 0.6718], ["Sm", 0.1148, 0.1497, 0.6825], ["O", 0.9144, 0.2842, 0.8277], ["O", 0.6484, 0.244, 0.7916], ["O", 0.7183, 0.5827, 0.7908]]}, "definitions": "The barrier for holes is the channel's valence edge less the insulator's, and that for electrons is the insulator's conduction edge less the channel's. By our own rule, the glass's valence edge passes over one filled level for every 20 anions, which in oxides usually puts it 0.2 to 0.7 eV under the highest, and with nitrogen can put it further. Its conduction edge passes over up to as many empty levels that are spread over fewer than ten atoms.", "run_times": ["r²SCAN and HSE06 on the channel's crystal in our DFT code (4 atoms): 11 s on 16 vCPUs (Intel Xeon).", "melt, quench and vibrations of the glass with PET-MAD, 6 runs (100 atoms): 1,790 to 2,285 s each on 4 vCPUs (AMD EPYC).", "r²SCAN relaxation of the glass in our DFT code, 6 runs (100 atoms): 127 to 867 s each on 16 vCPUs (AMD EPYC, Intel Xeon).", "levels of the glass in our DFT code, once with HSE06 and twice with dielectric-dependent PBE0, 6 runs (100 atoms): 235 to 692 s each on 16 vCPUs (AMD EPYC, Intel Xeon).", "melt and quench of the insulator on the channel with PET-MAD, 10 runs (282 atoms): 685 to 1,820 s each on 16 vCPUs (AMD EPYC, Intel Xeon).", "r²SCAN relaxation of the stack in our DFT code, 10 runs (372 atoms): 380 to 919 s each on 16 vCPUs (AMD EPYC, Intel Xeon)."]}